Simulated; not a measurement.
{"formula": "Y8PtGa2", "space_group": "C2/m", "property": "optical response and colour of a metal", "method": {"name": "r²SCAN", "program": "dft", "known_error": "In our tests on 21 metals, its reflectance near 633 nm missed the measured one by 4 percentage points in the median, but by 19 to 28 in copper, TiN and AuAl₂, and in an earlier test by 38 in VN."}, "notes": ["The spectrum is that of independent particles, without local fields or spin–orbit coupling. The free electrons' damping isn't calculated, but taken as 0.1 eV. The transitions between bands are smeared by 0.1 eV, and their lifetimes, which would smooth peaks and dips, are left out.", "A reflectance is a flat surface's at normal incidence, and the colour is that of its mirror reflection in daylight. They and ε are means over polarisations. The film is free-standing and has that mean ε, and the sunlight is AM1.5G. The sphere is far smaller than the wavelength, and a value for a range is a mean over photon energy.", "The lowest plasmon is taken as the first energy at which ε₁ rises through zero with an ε₂ under 2, or under 5 if that zero is sharp. The strongest peak of energy loss can lie far higher. Over 8 eV ε₁ often grazes zero, so the plasmon can be many eV wide, and another zero could have counted. Its energy hasn't been tested against measurement."], "structure": {"cell": {"a": 18.898, "b": 4.921, "c": 6.609, "beta": 103.7}, "sites": [["Y", "4i", 0.0894, 0, 0.4523], ["Y", "4i", 0.1559, 0, 0.9873], ["Y", "4i", 0.2872, 0, 0.6687], ["Y", "4i", 0.4726, 0, 0.2122], ["Pt", "2a", 0, 0, 0], ["Ga", "4i", 0.3158, 0, 0.2441]], "relaxed_in": "r²SCAN", "starting_structure": "a calculated one from the Alexandria database"}, "values": {"unscreened_plasma_energy_of_free_electrons_eV": 1.76, "least_unscreened_plasma_energy_over_polarisations_eV": 1.63, "polarisation_of_plasmon_and_onset": "in the direction in which the crystal conducts best", "lowest_plasmon_eV": 12.6, "interband_onset_eV": null, "reflectance_percent": {"450 nm": 48, "550 nm": 53, "633 nm": 56, "650 nm": 56}, "permittivity_at_633_nm": {"ε1": -2.7, "ε2": 19}, "interband_ε2": {"0.5 eV": 63, "0.75 eV": 41, "1 eV": 33, "1.25 eV": 28, "1.5 eV": 25, "2 eV": 18, "3 eV": 10, "5 eV": 5.6}, "plasmonic_quality_−ε1/ε2_at_633_nm": 0.14, "colour_CIELAB": {"L*": 78, "a*": 2, "b*": 5, "C*": 6}, "sunlight_absorbed_by_an_opaque_piece_percent": 44, "daylight_through_a_10_nm_film_percent": 30, "width_of_hyperbolic_range_eV": 0.0, "absorption_of_a_small_sphere_in_water_um2_per_um3": {"400 to 700 nm": 20, "700 to 1350 nm": 5.4}, "mean_interband_ε2_from_800_to_2500_nm": 36}, "ground_state": {"method": "r²SCAN", "program": "dft", "energy_above_hull_meV_per_atom": 83, "magnetic_order": "none"}, "notes_on_the_results": {"notes": ["The free electrons' plasma energy is 1.76 eV (1.9 at 49° from a, 1.8 along b and 1.6 at 35° from c). The plasmon is given for light polarised in the direction in which the crystal conducts best. That polarisation's ε₁ first rises through zero at 0.21 eV, but with an ε₂ of 122 that is too damped to count as a plasmon. The lowest zero that is sharp, or has little loss, is the plasmon at 12.60 eV.", "For light polarised in the direction in which the crystal conducts best, the ε₂ of the transitions between bands is already over 1 at 0.3 eV, the lowest energy that is looked at, so no onset is given. A clear window, in which it stays under 1 just above the plasmon, is looked for only where the plasmon lies under 5 eV.", "At 633 nm, depending on the polarisation, the reflectance runs from 53 to 59%, a contrast of 6 points.", "The absorption of a small sphere of it in water has no strong, clear peak between 0.5 and 5 eV, but rises to 81 μm² per μm³ by 5 eV. The sphere's plasmon needs ε₁ near −3.5 and a small ε₂.", "From 0.54 eV to 1.92 eV, ε₁ is negative for one polarisation and positive for another, and that is the widest of several such stretches. But to count as hyperbolic it has to be larger in size than ε₂ in both, and no such range is 0.05 eV wide. Within that stretch it comes nearest at 1.04 eV, where ε is −7.4 + 35i at 9° from a and 7.8 + 31i along b."]}, "run_times": {"this_property": ["r²SCAN single point with independent-particle optics (11 atoms, 240 k-points, 120-point k-mesh for the optics, 195 bands, k·p interpolation between the k-points): 51 s on 16 vCPUs (AMD EPYC)."]}}